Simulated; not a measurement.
{"formula": "K2BrCl8", "space_group": "P-1", "property": "a calculation that gave no result", "of": {"calculation": "a fit to the energies of spin orders", "settings": {"transition": "Néel"}}, "method": {"name": "a fit to the energies of spin orders, for the crystal as relaxed in r²SCAN+rVV10", "program": "The DFT code for the ground state"}, "notes": ["The remaining notes are on the crystal's structure and ground state.", "DFT overbinds the Cl₃⁻ ion. In our test of the free ion, Cl⁻ and Cl₂ bind by 1.07 eV in CCSD(T), but by 1.50 in r²SCAN and 1.29 in HSE06. So a crystal that holds it can seem more stable than it is, by about that difference for each ion. In our tests on three salts of Br₃⁻ and I₃⁻, which are measured from the solid halogens, r²SCAN and HSE06 differed by under 0.1 eV, against 0.6 to 0.7 for those of F₃⁻.", "r²SCAN+rVV10 can choose the wrong magnetic order, or give one to a crystal that really has none."], "caution": "The crystal's structure or ground state is in some doubt; see the notes after the results.", "structure": {"cell": {"a": 4.867, "b": 7.755, "c": 8.712, "alpha": 81.84, "beta": 96.24, "gamma": 83.79}, "sites": [["K", "2i", 0.2235, 0.7449, 0.6185], ["Br", "1a", 0, 0, 0], ["Cl", "2i", -0.0545, 0.6492, 0.2923], ["Cl", "2i", 0.3392, 0.1387, 0.6029], ["Cl", "2i", 0.2112, 0.4506, 0.197], ["Cl", "2i", 0.3708, 0.798, 0.9663]], "relaxed_in": "r²SCAN+rVV10", "starting_structure": "a calculated one from the Alexandria database"}, "ground_state": {"method": "r²SCAN+rVV10", "program": "dft", "energy_above_hull_meV_per_atom": 95, "magnetic_order": "antiferromagnetic", "kind_of_order_is_decided_in_this_method": false}, "notes_on_the_results": {"notes": ["The calculation in r²SCAN+rVV10 gave no ordering temperature. The couplings were to be fitted to the energies of collinear orders. 16 runs were made, in cells of up to 22 atoms, of which 8 are left out, for moments that changed their sizes or directions. The k-meshes have 36 to 72 points. That leaves too few to fix the couplings, so there are no values. Spins that turn over or change size with their order don't follow a Heisenberg model.", "The remaining notes are on the crystal's structure and ground state.", "The crystal's relaxation moved far from the starting structure.", "Started from a learned potential's guess instead, DFT relaxes the crystal into another form, with space group P-1 and 27.86 Å³ per atom, which is 8 meV per atom lower.", "Another structure of this formula, one from Alexandria in space group P-1 too but with its atoms arranged differently, lies 17 meV per atom below the crystal.", "In r²SCAN+rVV10, a gap as narrow as this crystal's is often half the real one, or less."]}, "run_times": {"this_calculation": ["r²SCAN+rVV10 single point, 16 runs (spin-polarised): from 7 s to 29 s (both of those: 22 atoms, 36 k-points) on 16 vCPUs, summing to 3.1 min."]}}